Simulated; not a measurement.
{"formula": "CuAuGa2O4", "space_group": "P-6m2", "property": "point defect", "of": {"defect": "O vacancy", "site": ["O", "2h", "1/3", "2/3", 0.3236]}, "method": {"name": "r²SCAN supercell at one k-point, searched from several starting structures in PBEsol, corrected for its size, and set against HSE06's band edges", "program": "VASP 6.6.1, with our DFT code for the band edges and the permittivity, and pydefect 0.10.1 for the correction", "known_error": "Seven anion vacancies' levels were 0.6 eV from measured ones on average; formation energies were 0.5 eV off for Schottky and Frenkel pairs, nearly all in halides, and a like calculation of neutral oxygen vacancies was 0.8 eV off."}, "notes": ["Only the nearest neighbours are listed, so longer bonds may be left out.", "The remaining notes are on the crystal's structure and ground state.", "r²SCAN binds monovalent Cu in oxides too weakly against divalent Cu and the metal, by about 0.1 eV for each Cu atom in our test against measurement. So it makes Cu₂O unstable against CuO and Cu, though the real one is stable.", "r²SCAN puts Cu's and Ag's filled d levels too high, so such a compound's gap is typically 0.8 to 1.5 eV too narrow, and can close."], "caution": "Some of these results are doubtful; see the notes after them.", "values": {"host_band_gap_eV": 1.49, "stable_charges": [0], "further_charges_may_be_stable": true, "transition_levels": [], "formation_energy_with_fermi_level_at_valence_band_top_eV": {"0": 1.77}, "formation_energy_with_fermi_level_in_mid_gap_eV": 1.77, "growth_for_these_energies": {"favours_the_defect": "most", "chemical_potentials_from_elements_at_0_K_eV": {"O": -1.4}, "in_equilibrium_with": ["the phases into which the crystal would decompose, in its place", "elemental Au", "solid CuO from the Materials Project", "solid CuAu₂ from Alexandria"]}, "opposite_growth": {"chemical_potentials_from_elements_at_0_K_eV": {"O": -1.1}, "in_equilibrium_with": ["the phases into which the crystal would decompose, in its place", "O₂ gas at 1000 K and 1 bar"], "adds_to_formation_energy_eV": 0.3}}, "structure": {"cell": {"a": 2.986, "c": 11.879}, "sites": [["Cu", "1a", 0, 0, 0], ["Au", "1d", "1/3", "2/3", 0.5], ["Ga", "2i", "2/3", "1/3", 0.2402], ["O", "2g", 0, 0, 0.1556], ["O", "2h", "1/3", "2/3", 0.3236]], "relaxed_in": "r²SCAN", "starting_structure": "a calculated one from the Open Quantum Materials Database"}, "ground_state": {"method": "r²SCAN", "program": "our DFT code", "energy_above_hull_meV_per_atom": 77, "magnetic_order": "none"}, "notes_on_the_results": {"notes": ["Charges from +2 to 0 were calculated, in a supercell of 96 atoms whose images lie 10.3 Å apart. There, at one mean-value k-point, away from Γ, VASP relaxed seven defect structures with PBEsol, and then, with r²SCAN, the best at each charge that the defect held. A relaxation stops, often at its first step in the second functional, once it is predicted to gain under 4 meV more in the first or 8 meV in the second, and that gain is counted. One that runs out of steps may have up to 50 meV left. The size correction (after Kumagai and Oba) uses a static permittivity of 8.1 to 12.3 by axis. Of two sites it is on the one that is lowest at a charge of +2, by 1.24 eV in PBEsol. Its other charges were started only there, and on another site its levels may differ.", "Aligned by the mean electrostatic potential, HSE06's valence-band top lies 0.51 eV below r²SCAN's, and its conduction-band bottom 0.31 eV above r²SCAN's, whose gap is 0.67 eV with the supercell's settings. These values leave out spin–orbit coupling, which narrows the ground state's gap by 0.09 eV. Unless it is said below, a deep level stays put while those edges move, so its depth changes by that edge's shift.", "The defect is neutral at every Fermi level, with no level in the gap.", "At a charge of 0, one Au atom nearby moves 1.1 Å towards the site, and then has 3 Ga at 2.63 Å, 6 Au at 3.14 Å and 7 O at 3.17 to 3.19 Å.", "These energies put the crystal 77 meV per atom above its competing phases of other formulas, so it is taken as level with them, which narrows the chemical potentials' range or fixes them.", "No run was made at a negative charge, since the search stops where PBEsol shows no level of the defect's own for more electrons, so such a state isn't ruled out.", "O₂ is taken as no richer than at 1000 K and 1 bar, and all else is at 0 K. No growth is in equilibrium with so unstable a crystal. Its own atoms' chemical potentials are on average 0.08 eV higher than those that are used, and one element's may be many times that, which would shift the formation energies, but not the levels."]}, "run_times": {"this_property": ["Our DFT code, r²SCAN single point (8 atoms, 128 k-points): 10 s on 4 vCPUs (Intel Xeon).", "Our DFT code, HSE06 single point with band energies (8 atoms, 243 k-points, bands at 2 k-points): 48 s on 16 vCPUs (Intel Xeon).", "Our DFT code, r²SCAN single point with band energies (8 atoms, 300 k-points, bands at 4 k-points): 9 s on 4 vCPUs (Intel Xeon).", "Our DFT code, r²SCAN DFPT Γ-point phonons, permittivity and Born charges with their ground state (8 atoms, 243 k-points, further k-points of its own for the field's response): 52 s on 16 vCPUs (Intel Xeon).", "pydefect, finite-size charge corrections, 4 runs: 2 s each on 4 vCPUs (AMD EPYC), summing to 8 s.", "Its runs, timed or not, include those on the perfect crystal, and any on an element, but not those behind its hull of competing phases."]}}